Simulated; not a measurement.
{"material": "Ir(111) on BaO-ended BaZrO₃(001) (cubic perovskite structure)", "family": "metal films on oxides and halides", "design": {"metal": "Ir(111)", "substrate": "BaZrO3(001):BaO"}, "interface": "Ir(111) on BaO-ended BaZrO₃(001) (cubic perovskite structure)", "metal_structure": "fcc", "model": "A clean film on a clean face, at 0 K. It is strained to a common cell with at least six of its atoms to a layer, and never to a smaller one or a multiple of that, even where the two lattices match, so it usually meets the face at many different sites. The work of adhesion is the work to part them, or twice the metal's surface energy if that is less. The contact angle follows from it by the Young–Dupré equation.", "method": "r²SCAN+rVV10 with PAW at 450 eV, in the DFT code. The learned potential PET-MAD searched for the face's reconstruction and the film's placing, and DFT relaxed the lowest that it found, with the ceramic's lower half held and the film's outer layers rigid. There is no dipole correction. Each material's crystal and surface energy, and an insulator's band edges, were calculated once beforehand, and aren't among this design's timed runs.", "check_against_measurements": {"summary": "The work of adhesion was compared with published wetting, mostly read at second hand (Harding 1970, Ogino 1973, Li 1992, Gladkikh 2015, and others). Nearly all is of liquid drops, whose works were divided by 0.78, the median ratio of the liquids' measured tensions to the calculated surface energies. On 46 pairs, changes were 0.73 J/m² off, against 0.84 for predicting none, but changes of substrate alone were no better than predicting none, and Fe, Co and Ni on silica came out about 1 J/m² too low. So the least change is supported only for a change of metal. A single contact angle, fitted to all pairs, does better, at 0.60. Pairs that reacted in the laboratory were left out, though some are allowed here, such as Ti on MgO. The angle was not scored, and the height and the barrier are unchecked. Three pairs that were found later, on Y₂O₃ and BaTiO₃, were missed by 0.4 to 0.6 J/m², and leave those figures nearly as they are. Only 16 of the listed crystals were compared, so the rest are unchecked, as are films of Sb, Bi and compounds.", "properties": {"work of adhesion": {"bar": "missed, with an error in a change of 0.73 J/m² where at most 0.45 was allowed, and 73% of signs right where 80% were needed", "least_change_taken_as_resolved": "0.8 J/m²"}}, "failed": {"a work of adhesion's change between two substrates": "an error in a change of 0.68 J/m², against a bar of 0.45 and 0.60 for predicting no change"}}, "work_of_adhesion_J_per_m2": 0.86, "work_to_part_J_per_m2": 0.86, "work_to_part_before_sides_relax_J_per_m2": 1.57, "work_to_part_by_PET_MAD_J_per_m2": 0.77, "given_back_as_sides_relax_J_per_m2": {"film": 0.44, "ceramic": 0.27}, "contact_angle_degrees": 135, "metal_surface_energy_J_per_m2": 2.91, "ceramic_surface_energy_mean_of_both_faces_J_per_m2": 1.36, "first_layer_above_highest_ceramic_atom_angstrom": 2.62, "first_layer_to_nearest_ceramic_atom": {"Ir–Ba": {"least_angstrom": 3.25, "mean_angstrom": 3.52, "film_atoms": 17, "film_atoms_near_the_least": 10, "near_means_within_angstrom": 0.35}, "Ir–O": {"least_angstrom": 1.95, "mean_angstrom": 3.34, "film_atoms": 17, "film_atoms_near_the_least": 2, "near_means_within_angstrom": 0.35}, "Ir–Zr": {"least_angstrom": 4.4, "mean_angstrom": 5.29, "film_atoms": 17, "film_atoms_near_the_least": 2, "near_means_within_angstrom": 0.35}}, "in_the_top_angstrom_of_a_cell_of_the_bare_face": "1 O and 1 Ba", "area_angstrom2": 105.5, "film_principal_strains": [0.018, -0.0424], "angle_as_laid_between_film_shortest_in_plane_bond_and_face_shortest_repeat_degrees": 10.3, "k_mesh": [3, 2, 1], "electron_barrier_with_HSE06_edges_eV": 2.44, "ceramic_HSE06_gap_on_its_mesh_eV": 4.71, "barrier_range_over_the_middle_atoms_eV": 1.23, "barrier_definition": "The bulk's HSE06 conduction edge, lined up on the electrostatic potential at the slab's middle atoms, less the slab's r²SCAN+rVV10 Fermi level. The range is the span of those atoms' line-ups. That span is between single sites of a thin, relaxed slab, and isn't the mean's error. In 173 test designs the innermost atoms alone moved the mean by at most about 0.25 eV.", "bulk_HSE06_and_r2SCAN_edges_seconds_on_16_CPUs": 10, "structure_relaxed_by_PET_MAD": {"cell_angstrom": [[4.193, 8.387, 0.0], [-8.387, 8.387, 0.0], [0.0, 0.0, 26.908]], "elements": ["Ba", "Ba", "Ba", "Ba", "Ba", "Ba", "O", "O", "O", "O", "O", "O", "Zr", "Zr", "Zr", "Zr", "Zr", "Zr", "O", "O", "O", "O", "O", "O", "O", "O", "O", "O", "O", "O", "Ba", "Ba", "Ba", "Ba", "Ba", "Ba", "O", "O", "O", "O", "O", "O", "Zr", "Zr", "Zr", "Zr", "Zr", "Zr", "O", "O", "O", "O", "O", "O", "O", "O", "O", "O", "O", "O", "Ir", "Ir", "Ir", "Ir", "Ir", "Ir", "Ir", "Ir", "Ir", "Ir", "Ir", "Ir", "Ir", "Ir", "Ir", "Ir", "Ir", "Ir", "Ir", "Ir", "Ir", "Ir", "Ir", "Ir", "Ir", "Ir", "Ir", "Ir", "Ir", "Ir", "Ir", "Ir", "Ir", "Ir", "Ir", "Ir", "Ir", "Ir", "Ir", "Ir", "Ir", "Ir", "Ir", "Ir", "Ir", "Ir", "Ir", "Ir", "Ir", "Ir", "Ir", "Ir", "Ir", "Ir", "Ir", "Ir", "Ir", "Ir", "Ir", "Ir", "Ir", "Ir", "Ir", "Ir", "Ir", "Ir", "Ir", "Ir"], "positions_angstrom": [[-4.255, 4.135, 11.666], [-4.21, 8.381, 11.58], [-4.13, 12.628, 11.67], [-0.095, -0.115, 11.666], [-0.008, 4.187, 11.675], [0.102, 8.503, 11.653], [2.024, 10.466, 11.658], [-2.118, 6.534, 11.892], [-1.987, 10.588, 11.643], [-2.21, 14.585, 11.645], [-6.278, 10.267, 11.897], [2.187, 6.305, 11.662], [-2.094, 2.103, 9.673], [-2.093, 6.319, 9.625], [-2.084, 10.499, 9.66], [-6.308, 6.272, 9.661], [-6.296, 10.458, 9.628], [2.095, 6.279, 9.678], [0.012, 10.494, 9.542], [-4.167, 6.294, 9.68], [-4.219, 10.477, 9.679], [-4.204, 14.654, 9.536], [0.025, 2.105, 9.671], [-0.025, 6.28, 9.682], [-2.073, 4.243, 9.721], [-2.101, 8.383, 9.602], [-2.092, 12.58, 9.528], [-6.285, 8.392, 9.609], [2.074, 4.143, 9.716], [2.1, 8.385, 9.599], [-4.193, 4.193, 7.491], [-4.193, 8.387, 7.491], [-4.193, 12.58, 7.491], [0.0, 0.0, 7.491], [0.0, 4.193, 7.491], [0.0, 8.387, 7.491], [-2.097, 2.097, 7.491], [-2.097, 6.29, 7.491], [-2.097, 10.483, 7.491], [-6.29, 6.29, 7.491], [-6.29, 10.483, 7.491], [2.097, 6.29, 7.491], [-2.096, 2.097, 5.516], [-2.096, 6.29, 5.516], [-2.096, 10.483, 5.516], [-6.29, 6.29, 5.516], [-6.29, 10.483, 5.516], [2.097, 6.29, 5.516], [-0.0, 10.483, 5.502], [-4.194, 6.29, 5.502], [-4.194, 10.483, 5.502], [-4.194, 14.676, 5.502], [-0.0, 2.097, 5.502], [-0.0, 6.29, 5.502], [-2.097, 4.193, 5.5], [-2.097, 8.386, 5.5], [-2.097, 12.58, 5.5], [-6.29, 8.386, 5.5], [2.096, 4.193, 5.5], [2.096, 8.386, 5.5], [-0.963, 15.947, 14.794], [-2.115, 18.43, 13.859], [5.623, 12.348, 14.805], [3.778, 10.443, 14.768], [2.763, 12.887, 14.826], [2.124, 15.16, 13.839], [0.925, 17.697, 14.764], [-0.185, 20.113, 14.8], [-1.077, 22.76, 14.796], [4.605, 14.787, 14.76], [3.474, 17.219, 14.798], [2.635, 19.797, 14.782], [-2.628, 13.816, 14.778], [-3.52, 16.41, 14.828], [6.276, 16.814, 14.838], [1.07, 10.86, 14.789], [0.179, 13.549, 14.798], [-1.117, 14.323, 17.002], [-2.097, 16.797, 17.033], [-3.077, 19.235, 16.991], [3.57, 8.89, 17.02], [2.576, 11.349, 17.008], [1.586, 13.833, 17.038], [0.602, 16.287, 16.983], [-0.383, 18.74, 17.018], [-1.358, 21.214, 17.015], [4.298, 13.32, 16.997], [3.292, 15.778, 17.001], [2.325, 18.252, 17.008], [1.349, 20.727, 16.975], [-3.83, 14.807, 16.992], [6.02, 15.301, 17.008], [5.029, 17.762, 17.009], [-0.136, 11.848, 16.975], [-1.369, 12.805, 19.194], [-2.355, 15.272, 19.194], [-3.342, 17.738, 19.194], [3.318, 7.378, 19.194], [2.331, 9.845, 19.194], [1.345, 12.312, 19.194], [0.358, 14.778, 19.194], [-0.629, 17.245, 19.194], [-1.615, 19.712, 19.194], [4.058, 11.818, 19.194], [3.071, 14.285, 19.194], [2.085, 16.752, 19.194], [1.098, 19.218, 19.194], [0.111, 21.685, 19.194], [5.785, 13.792, 19.194], [4.798, 16.258, 19.194], [3.811, 18.725, 19.194], [-0.875, 15.765, 21.408], [-1.862, 18.232, 21.408], [5.538, 12.312, 21.408], [3.811, 10.338, 21.408], [2.825, 12.805, 21.408], [1.838, 15.272, 21.408], [0.851, 17.738, 21.408], [-0.135, 20.205, 21.408], [-1.122, 22.672, 21.408], [4.551, 14.778, 21.408], [3.565, 17.245, 21.408], [2.578, 19.712, 21.408], [-2.602, 13.792, 21.408], [-3.589, 16.259, 21.408], [6.278, 16.752, 21.408], [1.098, 10.832, 21.408], [0.111, 13.298, 21.408]]}, "structure_relaxed_by_DFT": {"cell_angstrom": [[4.193, 8.387, 0.0], [-8.387, 8.387, 0.0], [0.0, 0.0, 26.908]], "elements": ["Ba", "Ba", "Ba", "Ba", "Ba", "Ba", "O", "O", "O", "O", "O", "O", "Zr", "Zr", "Zr", "Zr", "Zr", "Zr", "O", "O", "O", "O", "O", "O", "O", "O", "O", "O", "O", "O", "Ba", "Ba", "Ba", "Ba", "Ba", "Ba", "O", "O", "O", "O", "O", "O", "Zr", "Zr", "Zr", "Zr", "Zr", "Zr", "O", "O", "O", "O", "O", "O", "O", "O", "O", "O", "O", "O", "Ir", "Ir", "Ir", "Ir", "Ir", "Ir", "Ir", "Ir", "Ir", "Ir", "Ir", "Ir", "Ir", "Ir", "Ir", "Ir", "Ir", "Ir", "Ir", "Ir", "Ir", "Ir", "Ir", "Ir", "Ir", "Ir", "Ir", "Ir", "Ir", "Ir", "Ir", "Ir", "Ir", "Ir", "Ir", "Ir", "Ir", "Ir", "Ir", "Ir", "Ir", "Ir", "Ir", "Ir", "Ir", "Ir", "Ir", "Ir", "Ir", "Ir", "Ir", "Ir", "Ir", "Ir", "Ir", "Ir", "Ir", "Ir", "Ir", "Ir", "Ir", "Ir", "Ir", "Ir", "Ir", "Ir", "Ir", "Ir"], "positions_angstrom": [[-4.259, 4.155, 11.626], [-4.2, 8.39, 11.542], [-4.129, 12.621, 11.619], [-0.07, -0.097, 11.609], [0.0, 4.186, 11.643], [0.064, 8.478, 11.606], [1.994, 10.479, 11.647], [-2.129, 6.597, 12.027], [-2.004, 10.602, 11.626], [-2.198, 14.557, 11.628], [-6.269, 10.219, 12.008], [2.207, 6.29, 11.645], [-2.104, 2.101, 9.672], [-2.095, 6.316, 9.57], [-2.08, 10.506, 9.649], [-6.308, 6.269, 9.649], [-6.294, 10.46, 9.566], [2.102, 6.286, 9.671], [0.007, 10.498, 9.534], [-4.16, 6.299, 9.682], [-4.229, 10.477, 9.676], [-4.201, 14.665, 9.53], [0.029, 2.103, 9.7], [-0.033, 6.286, 9.708], [-2.073, 4.253, 9.723], [-2.098, 8.376, 9.624], [-2.098, 12.581, 9.51], [-6.292, 8.399, 9.628], [2.069, 4.137, 9.712], [2.095, 8.387, 9.593], [-4.193, 4.193, 7.491], [-4.193, 8.387, 7.491], [-4.193, 12.58, 7.491], [0.0, 0.0, 7.491], [0.0, 4.193, 7.491], [0.0, 8.387, 7.491], [-2.097, 2.097, 7.491], [-2.097, 6.29, 7.491], [-2.097, 10.483, 7.491], [-6.29, 6.29, 7.491], [-6.29, 10.483, 7.491], [2.097, 6.29, 7.491], [-2.096, 2.097, 5.516], [-2.096, 6.29, 5.516], [-2.096, 10.483, 5.516], [-6.29, 6.29, 5.516], [-6.29, 10.483, 5.516], [2.097, 6.29, 5.516], [-0.0, 10.483, 5.502], [-4.194, 6.29, 5.502], [-4.194, 10.483, 5.502], [-4.194, 14.676, 5.502], [-0.0, 2.097, 5.502], [-0.0, 6.29, 5.502], [-2.097, 4.193, 5.5], [-2.097, 8.386, 5.5], [-2.097, 12.58, 5.5], [-6.29, 8.386, 5.5], [2.096, 4.193, 5.5], [2.096, 8.386, 5.5], [-0.936, 15.908, 14.731], [-2.031, 18.383, 13.943], [5.609, 12.339, 14.754], [3.771, 10.434, 14.721], [2.78, 12.897, 14.767], [2.017, 15.246, 13.969], [0.946, 17.701, 14.712], [-0.164, 20.137, 14.749], [-1.095, 22.766, 14.733], [4.613, 14.783, 14.718], [3.526, 17.264, 14.752], [2.612, 19.786, 14.73], [-2.624, 13.819, 14.723], [-3.523, 16.365, 14.76], [6.282, 16.803, 14.759], [1.111, 10.848, 14.727], [0.14, 13.474, 14.755], [-1.111, 14.319, 16.935], [-2.092, 16.79, 16.957], [-3.068, 19.226, 16.923], [3.58, 8.884, 16.942], [2.587, 11.348, 16.942], [1.595, 13.825, 16.969], [0.614, 16.277, 16.91], [-0.375, 18.732, 16.946], [-1.352, 21.208, 16.94], [4.31, 13.317, 16.924], [3.304, 15.775, 16.923], [2.34, 18.245, 16.943], [1.358, 20.717, 16.912], [-3.823, 14.799, 16.926], [6.042, 15.29, 16.95], [5.047, 17.754, 16.931], [-0.127, 11.844, 16.908], [-1.356, 12.797, 19.129], [-2.343, 15.264, 19.129], [-3.33, 17.73, 19.129], [3.33, 7.37, 19.129], [2.344, 9.837, 19.129], [1.357, 12.304, 19.129], [0.37, 14.77, 19.129], [-0.616, 17.237, 19.129], [-1.603, 19.703, 19.129], [4.07, 11.81, 19.129], [3.084, 14.277, 19.129], [2.097, 16.743, 19.129], [1.11, 19.21, 19.129], [0.124, 21.677, 19.129], [5.797, 13.784, 19.129], [4.81, 16.25, 19.129], [3.824, 18.717, 19.129], [-0.863, 15.757, 21.342], [-1.85, 18.224, 21.342], [5.55, 12.304, 21.342], [3.824, 10.33, 21.342], [2.837, 12.797, 21.342], [1.85, 15.264, 21.342], [0.864, 17.73, 21.342], [-0.123, 20.197, 21.342], [-1.11, 22.663, 21.342], [4.564, 14.77, 21.342], [3.577, 17.237, 21.342], [2.59, 19.703, 21.342], [-2.59, 13.784, 21.342], [-3.576, 16.25, 21.342], [6.29, 16.744, 21.342], [1.11, 10.824, 21.342], [0.124, 13.29, 21.342]]}, "notes_on_the_results": {"warnings": ["The ceramic's top, from which the height is taken, is at its highest O, and 0.33 Å above the bare face's. Of the atoms in its outer 1 Å, 2 of 6 O have risen by 0.31 to 0.33 Å. The rest have kept their heights within 0.1 Å."]}, "run_times": ["search of a film's placings with PET-MAD (128 atoms): 113 s on 16 vCPUs (AMD EPYC).", "r²SCAN+rVV10 relaxation of a slab, 5 runs (60 to 128 atoms): 51 to 625 s each on 16 vCPUs (AMD EPYC, Intel Xeon).", "r²SCAN+rVV10 levels of a slab (128 atoms): 119 s on 16 vCPUs (AMD EPYC)."]}